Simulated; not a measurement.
{"formula": "Pd2CuSn", "space_group": "P4/mmm", "property": "optical response and colour of a metal", "method": {"name": "r²SCAN", "program": "dft", "known_error": "In our tests on 21 metals, its reflectance near 633 nm missed the measured one by 4 percentage points in the median, but by 19 to 28 in copper, TiN and AuAl₂, and in an earlier test by 38 in VN."}, "notes": ["The spectrum is that of independent particles, without local fields or spin–orbit coupling. The free electrons' damping isn't calculated, but taken as 0.1 eV. The transitions between bands are smeared by 0.1 eV, and their lifetimes, which would smooth peaks and dips, are left out.", "A reflectance is a flat surface's at normal incidence, and the colour is that of its mirror reflection in daylight. They and ε are means over polarisations. The film is free-standing and has that mean ε, and the sunlight is AM1.5G. The sphere is far smaller than the wavelength, and a value for a range is a mean over photon energy.", "r²SCAN puts the filled d bands of Cu too high, so any transitions from them begin too low, in a true metal by some tenths of an eV.", "The lowest plasmon is taken as the first energy at which ε₁ rises through zero with an ε₂ under 2, or under 5 if that zero is sharp. The strongest peak of energy loss can lie far higher. Over 8 eV ε₁ often grazes zero, so the plasmon can be many eV wide, and another zero could have counted. Its energy hasn't been tested against measurement."], "structure": {"cell": {"a": 4.012, "c": 3.816}, "sites": [["Pd", "2e", 0, 0.5, 0.5], ["Cu", "1a", 0, 0, 0], ["Sn", "1c", 0.5, 0.5, 0]], "relaxed_in": "r²SCAN", "starting_structure": "a calculated one from the Alexandria database"}, "values": {"unscreened_plasma_energy_of_free_electrons_eV": 6.47, "least_unscreened_plasma_energy_over_polarisations_eV": 5.67, "polarisation_of_plasmon_and_onset": "along c", "lowest_plasmon_eV": 14.72, "interband_onset_eV": null, "reflectance_percent": {"450 nm": 53, "550 nm": 59, "633 nm": 61, "650 nm": 61}, "permittivity_at_633_nm": {"ε1": -6.6, "ε2": 18}, "interband_ε2": {"0.5 eV": 37, "0.75 eV": 22, "1 eV": 15, "1.25 eV": 17, "1.5 eV": 19, "2 eV": 17, "3 eV": 9.2, "5 eV": 6.7}, "plasmonic_quality_−ε1/ε2_at_633_nm": 0.36, "colour_CIELAB": {"L*": 81, "a*": 0, "b*": 5, "C*": 5}, "sunlight_absorbed_by_an_opaque_piece_percent": 36, "daylight_through_a_10_nm_film_percent": 28, "width_of_hyperbolic_range_eV": 0.0, "absorption_of_a_small_sphere_in_water_um2_per_um3": {"400 to 700 nm": 21, "700 to 1350 nm": 5.8}, "mean_interband_ε2_from_800_to_2500_nm": 20}, "ground_state": {"method": "r²SCAN", "program": "dft", "energy_above_hull_meV_per_atom": 44, "magnetic_order": "none"}, "notes_on_the_results": {"notes": ["The free electrons' plasma energy is 6.47 eV (5.7 across c and 7.8 along c). The plasmon is given for light polarised along c, where the crystal conducts best. That polarisation's ε₁ first rises through zero at 3.59 eV, but with an ε₂ of 6.9 that is too damped to count as a plasmon. The lowest zero that is sharp, or has little loss, is the plasmon at 14.72 eV.", "Up to 8 eV, the mean ε₂ of the transitions between bands has local peaks of 20 at 1.7 eV and 8.9 at 4.1 eV. For light polarised along c, the ε₂ of the transitions between bands is already over 1 at 0.3 eV, the lowest energy that is looked at, so no onset is given. A clear window, in which it stays under 1 just above the plasmon, is looked for only where the plasmon lies under 5 eV.", "At 633 nm, by axis, ε is −3.5 + 19i across c and −13 + 17i along c. Depending on the polarisation, it reflects 57% across c and 69% along c, a contrast of 12 points.", "Between 0.5 and 5 eV, a small sphere of it in water absorbs with its most prominent peak at 3.48 eV, where its cross-section for each volume is 48 μm² per μm³ and ε is −1.1 + 6.5i. By 5 eV that cross-section has risen further, to 62. The sphere's plasmon needs ε₁ near −3.5 and a small ε₂.", "From 4.53 eV to 5.93 eV, ε₁ is negative for one polarisation and positive for another, and that is the widest of several such stretches. But to count as hyperbolic it has to be larger in size than ε₂ in both, and no such range is 0.05 eV wide. Within that stretch it comes nearest at 4.72 eV, where ε is 0.51 + 7.1i across c and −1.0 + 6.4i along c.", "The remaining notes are on the crystal's structure and ground state.", "Another structure of this formula, one from Alexandria in space group Pmmn, lies 34 meV per atom below the crystal."]}, "run_times": {"this_property": ["r²SCAN single point with independent-particle optics (4 atoms, 972 k-points, 66 bands, k·p interpolation between the k-points): 93 s on 4 vCPUs (Intel Xeon)."]}}